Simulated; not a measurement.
{"series": "Core levels after adsorption of Si2H6 on the metals, nitrides and oxides that meet in selective deposition", "what_changes": "the surface", "about": "These values are gathered from the members' own records, and the series may have further members that aren't given here. A pair of members is compared in the methods that have both. The methods disagree on it if two put it in opposite orders, each by more than any stated margin, and it's otherwise too close to tell if one is within that margin. Signs are counted likewise. A percentage is null where the mean size is within the margin. Agreement between methods doesn't show that they're right.", "quantities": [{"quantity": "Si 2p3/2 binding energy from the Fermi level, in eV", "methods_and_checks": ["Plane-wave PAW DFT in VASP 6.6.1, as the difference of total energies with and without a core hole, corrected on a surface for the hole's periodic images. Each functional takes the same structure, which r²SCAN+rVV10 in our DFT code relaxed, mostly from a learned potential's proposal. Each element's binding energies are tied to one measured line, so the functionals' agreement on their size shows little, and it's their changes between members that test them. The runs have a frozen core, and on our test molecules r²SCAN's 2p shifts of Al, Si, P and S were on average 6 to 7% larger than all-electron PySCF's, by up to 0.6 eV, and some metals' were off by as large a share or more. A small shift whose initial- and final-state parts nearly cancel can be off by a larger one. A member with unlike atoms of an element gives the sort that its note names. Unless the quantity names an element, that atom can be of another element from one member to the next, as the one that binds comes first. Outside metals each face has its own zero, its vacuum level, so a change of binding energy between faces includes that of their potentials, and spectra wouldn't show it as it stands. Members can differ in their site and coverage, and their own records have the known errors."], "members": [{"member": "bare Cu(111)", "note": "2p3/2 of Si in Si2H6, bonded to 3 H, and to 3 Cu of the surface; its own record has a doubt; its sort is unchecked against measurements", "r²SCAN": 100.02, "RPBE": 100.05, "PBEsol": 100.06}, {"member": "bare Co(0001)", "note": "2p3/2 of Si in Si2H6, bonded to 3 H, and to 3 Co of the surface; its own record has a doubt; its sort is unchecked against measurements", "r²SCAN": 99.81, "RPBE": 99.87, "PBEsol": 99.89}, {"member": "bare Mo(110)", "note": "2p3/2 of Si in Si2H6, bonded to 3 H, and to 3 Mo of the surface; only 1 of the 2 such atoms; its own record has a doubt; its sort is unchecked against measurements", "r²SCAN": 99.89, "RPBE": 99.92, "PBEsol": 99.95}, {"member": "Mo(110), with half a layer of O in threefold hollows (2×1)", "note": "2p3/2 of Si in Si2H6, bonded to 3 H, and to 3 Mo of the surface; its own record has a doubt; its sort is unchecked against measurements", "r²SCAN": 99.39, "RPBE": 99.47, "PBEsol": 99.49}, {"member": "bare W(110)", "note": "2p3/2 of Si in Si2H6, bonded to 3 H, and to 3 W of the surface; only 1 of the 2 such atoms; its own record has a doubt; its sort is unchecked against measurements", "r²SCAN": 99.96, "RPBE": 99.99, "PBEsol": 100.03}, {"member": "bare TiN(100)", "note": "2p3/2 of Si in Si2H6, bonded to 3 H and Si, and to N of the surface; its sort is unchecked against measurements", "r²SCAN": 101.42, "RPBE": 101.32, "PBEsol": 101.29}], "agreement": {"margin": 0.1, "all methods": {"on_each_member's_sign": {"agree": 6, "disagree": 0}, "on_each_pair's_order": {"agree": 12, "disagree": 0, "too_close_to_tell": 3}}, "RPBE against r²SCAN": {"on_each_member's_sign": {"agree": 6, "disagree": 0}, "on_each_pair's_order": {"agree": 12, "disagree": 0, "too_close_to_tell": 3}, "mean_difference": 0.0217, "mean_absolute_difference_as_percent_of_the_mean_size": 0.1, "mean_absolute_difference_in_changes_between_members_as_percent_of_their_mean_size": 9.1}, "PBEsol against r²SCAN": {"on_each_member's_sign": {"agree": 6, "disagree": 0}, "on_each_pair's_order": {"agree": 12, "disagree": 0, "too_close_to_tell": 3}, "mean_difference": 0.0367, "mean_absolute_difference_as_percent_of_the_mean_size": 0.1, "mean_absolute_difference_in_changes_between_members_as_percent_of_their_mean_size": 11.8}}}, {"quantity": "shift from free Si2H6's Si bonded to 3 H and Si, in eV", "methods_and_checks": ["Plane-wave PAW DFT in VASP 6.6.1, as the difference of total energies with and without a core hole, corrected on a surface for the hole's periodic images. Each functional takes the same structure, which r²SCAN+rVV10 in our DFT code relaxed, mostly from a learned potential's proposal. Each element's binding energies are tied to one measured line, so the functionals' agreement on their size shows little, and it's their changes between members that test them. The runs have a frozen core, and on our test molecules r²SCAN's 2p shifts of Al, Si, P and S were on average 6 to 7% larger than all-electron PySCF's, by up to 0.6 eV, and some metals' were off by as large a share or more. A small shift whose initial- and final-state parts nearly cancel can be off by a larger one. A member with unlike atoms of an element gives the sort that its note names. Unless the quantity names an element, that atom can be of another element from one member to the next, as the one that binds comes first. Outside metals each face has its own zero, its vacuum level, so a change of binding energy between faces includes that of their potentials, and spectra wouldn't show it as it stands. Members can differ in their site and coverage, and their own records have the known errors."], "members": [{"member": "bare Cu(111)", "note": "2p3/2 of Si in Si2H6, bonded to 3 H, and to 3 Cu of the surface; counted from free Si2H6's Si bonded to 3 H and Si; its own record has a doubt; its sort is unchecked against measurements", "r²SCAN": -1.71, "RPBE": -1.92, "PBEsol": -1.64}, {"member": "bare Co(0001)", "note": "2p3/2 of Si in Si2H6, bonded to 3 H, and to 3 Co of the surface; counted from free Si2H6's Si bonded to 3 H and Si; its own record has a doubt; its sort is unchecked against measurements", "r²SCAN": -1.75, "RPBE": -1.92, "PBEsol": -1.63}, {"member": "bare Mo(110)", "note": "2p3/2 of Si in Si2H6, bonded to 3 H, and to 3 Mo of the surface; only 1 of the 2 such atoms; counted from free Si2H6's Si bonded to 3 H and Si; its own record has a doubt; its sort is unchecked against measurements", "r²SCAN": -2.06, "RPBE": -2.21, "PBEsol": -1.93}, {"member": "Mo(110), with half a layer of O in threefold hollows (2×1)", "note": "2p3/2 of Si in Si2H6, bonded to 3 H, and to 3 Mo of the surface; counted from free Si2H6's Si bonded to 3 H and Si; its own record has a doubt; its sort is unchecked against measurements", "r²SCAN": -2.09, "RPBE": -2.2, "PBEsol": -1.97}, {"member": "bare W(110)", "note": "2p3/2 of Si in Si2H6, bonded to 3 H, and to 3 W of the surface; only 1 of the 2 such atoms; counted from free Si2H6's Si bonded to 3 H and Si; its own record has a doubt; its sort is unchecked against measurements", "r²SCAN": -1.7, "RPBE": -1.9, "PBEsol": -1.68}, {"member": "bare TiN(100)", "note": "2p3/2 of Si in Si2H6, bonded to 3 H and Si, and to N of the surface; counted from free Si2H6's Si bonded to 3 H and Si; its sort is unchecked against measurements", "r²SCAN": -2.45, "RPBE": -2.62, "PBEsol": -2.43}, {"member": "hydroxylated monoclinic HfO₂(-111), with 2.3 terminal OH and 2.3 bridging OH per nm²", "note": "2p3/2 of Si in Si2H6, bonded to 3 H and Si, and to O of the surface; counted from free Si2H6's Si bonded to 3 H and Si; its sort is unchecked against measurements", "r²SCAN": -0.86, "HSE06": -0.78, "PBEsol": -0.95}], "agreement": {"margin": 0.1, "all methods": {"on_each_member's_sign": {"agree": 7, "disagree": 0}, "on_each_pair's_order": {"agree": 17, "disagree": 0, "too_close_to_tell": 4}}, "PBEsol against r²SCAN": {"on_each_member's_sign": {"agree": 7, "disagree": 0}, "on_each_pair's_order": {"agree": 17, "disagree": 0, "too_close_to_tell": 4}, "mean_difference": 0.0557, "mean_absolute_difference_as_percent_of_the_mean_size": 4.5, "mean_absolute_difference_in_changes_between_members_as_percent_of_their_mean_size": 16.3}, "RPBE against r²SCAN": {"on_each_member's_sign": {"agree": 6, "disagree": 0}, "on_each_pair's_order": {"agree": 11, "disagree": 0, "too_close_to_tell": 4}, "mean_difference": -0.168, "mean_absolute_difference_as_percent_of_the_mean_size": 8.6, "mean_absolute_difference_in_changes_between_members_as_percent_of_their_mean_size": 12.5}}}, {"quantity": "shift from the substrate's own line, of a surface atom that the species has changed, in eV", "methods_and_checks": ["Plane-wave PAW DFT in VASP 6.6.1, as the difference of total energies with and without a core hole, corrected on a surface for the hole's periodic images. Each functional takes the same structure, which r²SCAN+rVV10 in our DFT code relaxed, mostly from a learned potential's proposal. Each element's binding energies are tied to one measured line, so the functionals' agreement on their size shows little, and it's their changes between members that test them. The runs have a frozen core, and on our test molecules r²SCAN's 2p shifts of Al, Si, P and S were on average 6 to 7% larger than all-electron PySCF's, by up to 0.6 eV, and some metals' were off by as large a share or more. A small shift whose initial- and final-state parts nearly cancel can be off by a larger one. A member with unlike atoms of an element gives the sort that its note names. Unless the quantity names an element, that atom can be of another element from one member to the next, as the one that binds comes first. Outside metals each face has its own zero, its vacuum level, so a change of binding energy between faces includes that of their potentials, and spectra wouldn't show it as it stands. Members can differ in their site and coverage, and their own records have the known errors."], "members": [{"member": "bare Cu(111)", "note": "2p3/2 of surface Cu bonded to 9 Cu, and to 2 Si of the species; its own record has a doubt; its sort is unchecked against measurements", "r²SCAN": 0.7, "RPBE": 0.69, "PBEsol": 0.69}, {"member": "bare Co(0001)", "note": "2p3/2 of surface Co bonded to 9 Co, and to 2 Si of the species; its own record has a doubt; its sort is unchecked against measurements", "r²SCAN": 0.07, "RPBE": 0.06, "PBEsol": 0.02}, {"member": "bare Mo(110)", "note": "3d5/2 of surface Mo bonded to H and 10 Mo, and to Si of the species; its own record has a doubt; its sort is unchecked against measurements", "r²SCAN": -0.26, "RPBE": -0.27, "PBEsol": -0.28}, {"member": "Mo(110), with half a layer of O in threefold hollows (2×1)", "note": "3d5/2 of surface Mo bonded to O and 10 Mo, and to 2 Si of the species; its own record has a doubt; its sort is unchecked against measurements", "r²SCAN": 0.08, "RPBE": 0.06, "PBEsol": 0.05}, {"member": "bare W(110)", "note": "4f7/2 of surface W bonded to H and 10 W, and to Si of the species; its own record has a doubt; its sort is unchecked against measurements", "r²SCAN": -0.33, "RPBE": -0.31, "PBEsol": -0.32}, {"member": "bare TiN(100)", "note": "1s of surface N bonded to 5 Ti, and to Si of the species; its sort is unchecked against measurements", "r²SCAN": 0.28, "RPBE": 0.23, "PBEsol": 0.22}, {"member": "hydroxylated monoclinic HfO₂(-111), with 2.3 terminal OH and 2.3 bridging OH per nm²", "note": "1s of surface O bonded to 3 Hf, and to Si of the species; its sort is unchecked against measurements", "r²SCAN": 0.84, "HSE06": 0.84, "PBEsol": 0.77}], "agreement": {"margin": 0.1, "all methods": {"on_each_member's_sign": {"agree": 5, "disagree": 0, "too_close_to_tell": 2}, "on_each_pair's_order": {"agree": 18, "disagree": 0, "too_close_to_tell": 3}}, "PBEsol against r²SCAN": {"on_each_member's_sign": {"agree": 5, "disagree": 0, "too_close_to_tell": 2}, "on_each_pair's_order": {"agree": 18, "disagree": 0, "too_close_to_tell": 3}, "mean_difference": -0.0329, "mean_absolute_difference_as_percent_of_the_mean_size": 9.8, "mean_absolute_difference_in_changes_between_members_as_percent_of_their_mean_size": 6.6}, "RPBE against r²SCAN": {"on_each_member's_sign": {"agree": 4, "disagree": 0, "too_close_to_tell": 2}, "on_each_pair's_order": {"agree": 13, "disagree": 0, "too_close_to_tell": 2}, "mean_difference": -0.0133, "mean_absolute_difference_as_percent_of_the_mean_size": 7.0, "mean_absolute_difference_in_changes_between_members_as_percent_of_their_mean_size": 5.6}}}]}